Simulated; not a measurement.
{"formula": "ZnSO4", "space_group": "Pnma", "property": "point defect", "of": {"defect": "C on O's site", "site": ["O", "8d", 0.125, 0.0663, 0.3331]}, "method": {"name": "r²SCAN supercell at one k-point, searched from several starting structures in PBEsol, relaxed in VASP, given its energies by single points in our DFT code, corrected for its size, and set against HSE06's band edges", "program": "VASP 6.6.1 for the supercells' structures, with our DFT code for their energies, our DFT code for the band edges and the permittivity, and pydefect 0.10.1 for the correction", "known_error": "Twenty-four acceptors' levels were 0.26 eV from measured ones on average, and mostly too deep; formation energies were 0.5 eV off for Schottky and Frenkel pairs, nearly all in halides, and a like calculation of neutral oxygen vacancies was 0.8 eV off. All those tests but the oxygen vacancies' had VASP's energies for the supercells, and not our DFT code's. The cells weren't relaxed again in our DFT code, which would usually change the energies only slightly. A capture's relaxation and emission peak are more sensitive to that."}, "notes": ["The remaining notes are on the crystal's structure and ground state.", "The gap in r²SCAN is typically 20 to 30% too narrow, by our tests."], "caution": "Some of these results are doubtful; see the notes after them.", "structure": {"cell": {"a": 8.615, "b": 6.678, "c": 4.763}, "sites": [["Zn", "4a", 0, 0, 0], ["S", "4c", 0.1785, 0.25, 0.4709], ["O", "4c", 0.1261, 0.25, 0.7676], ["O", "4c", 0.353, 0.25, 0.453], ["O", "8d", 0.125, 0.0663, 0.3331]], "relaxed_in": "r²SCAN", "starting_structure": "a measured one from the Crystallography Open Database"}, "values": {"host_band_gap_eV": 6.23, "stable_charges": null, "transition_levels": [{"charges": "+2/+1", "above_valence_band_eV": 2.88, "below_conduction_band_eV": 3.35}, {"charges": "+1/0", "above_valence_band_eV": 3.24, "below_conduction_band_eV": 2.99}, {"charges": "0/-2", "above_valence_band_eV": 3.89, "below_conduction_band_eV": 2.34}], "formation_energy_with_fermi_level_at_valence_band_top_eV": {"+2": null, "+1": 1.6, "0": 4.84, "-1": 8.79, "-2": 12.62}, "formation_energy_with_fermi_level_in_mid_gap_eV": 4.72, "growth_for_these_energies": {"favours_the_defect": "most", "chemical_potentials_from_elements_at_0_K_eV": {"C": -0.38, "O": -1.86}, "in_equilibrium_with": ["solid CO₂ from the Materials Project", "solid ZnS from the Materials Project"]}, "unpaired_electrons": {"+2": null, "+1": 1, "0": 0, "-2": 0}}, "ground_state": {"method": "r²SCAN", "program": "our DFT code", "energy_above_hull_meV_per_atom": 0, "magnetic_order": "none"}, "notes_on_the_results": {"notes": ["By its imaginary polar vibration the perfect crystal would distort at 0 K, and these numbers are for the undistorted form.", "Charges from +2 to −2 were calculated, in a supercell of 96 atoms whose images lie 10.9 Å apart. There, at one mean-value k-point, away from Γ, VASP relaxed 19 defect structures with PBEsol, and then, with r²SCAN, the best at each charge that the defect held. A relaxation stops, often at its first step in the second functional, once it is predicted to gain under 4 meV more in the first or 8 meV in the second, and that gain is counted. One that runs out of steps may have up to 50 meV left. The size correction (after Kumagai and Oba) uses a static permittivity taken as 9 to 59 by axis. In our DFT code's perturbation theory with r²SCAN a polar vibration is imaginary, at 43i cm⁻¹, so the crystal has no static permittivity of its own, and that vibration is taken as real and very soft. Of three sites it is on the one that is lowest at a charge of −2, by 0.06 and 0.29 eV in PBEsol. Its other charges were started only there, and on another site its levels may differ.", "Aligned by the mean electrostatic potential, HSE06's valence-band top lies 0.92 eV below r²SCAN's, and its conduction-band bottom 0.50 eV above r²SCAN's, whose gap is 4.81 eV with the supercell's settings. Unless it is said below, a deep level stays put while those edges move, so its depth changes by that edge's shift.", "The formation energies and levels are from single points in our DFT code with r²SCAN, at the same k-point, on the structures that VASP relaxed: the perfect cell's and the defect's at charges of +2, +1, 0, −1 and −2. The elements' energies are our DFT code's too, as the chemical potentials are. The structures, the spins, the orbitals that decide which states count and the relaxation that follows a capture are VASP's. So are r²SCAN's own gap and band edges above, and the energy by which the perfect crystal traps a carrier, which therefore compares only roughly with the energies here.", "The level (0/−2) takes more than one electron at once, but there the charge −1 lies 0.06 eV higher, so near that a negative U isn't shown.", "At a charge of −2, it has 1 S at 1.62 Å and 3 Zn at 1.96 to 2.09 Å, where O had 1 S at 1.47 Å and 1 Zn at 1.97 Å, and lies 0.3 Å off the site, and 2 Zn atoms have moved 1.1 Å towards the defect's site. At a charge of 0, it has 1 O at 1.22 Å, where O had 1 S at 1.47 Å (of which 1 S is now 1.87 Å away), and lies 0.3 Å off the site, and one S atom has moved 1.3 Å off its site. At a charge of +1, with one unpaired electron and 86% of the atoms' spin on one S, three O and one C, it has 1 O at 1.17 Å, where O had 1 S at 1.47 Å (of which 1 S is now 2.12 Å away), and lies 0.5 Å off the site, and one S atom has moved 1.3 Å off its site. At a charge of +2, it has 1 O at 1.13 Å, where O had 1 S at 1.47 Å (of which 1 S is now 2.83 Å away), and lies 0.8 Å off the site, and one S atom has moved 1.6 Å off its site.", "O₂ is taken as no richer than at 1000 K and 1 bar, and all else is at 0 K. With the Fermi level near enough to the valence-band top its energy is below zero, so it would form until it had pushed the Fermi level back.", "Only the nearest neighbours are listed, so longer bonds may be left out. HSE06 often makes so wide a gap too narrow, by a few tenths of an eV or, in the widest, by over 2 eV, so levels may lie further from one edge or both than is given, and one just inside the true gap may be missed. The edges' error also passes into the formation energies of charged states, and of those with a shallow or localised carrier.", "Another form of this crystal is 2 meV per atom lower, so this one may be unstable to a distortion that this supercell can't hold.", "With two or more holes, this defect may have a lower structure than the search found, since the atoms around it can then bond or move in more ways than were tried. So the values that this is likeliest to change aren't given, and the others are for the structures that were found."]}, "run_times": {"this_property": ["Our DFT code, r²SCAN single point (24 atoms, 36 k-points): 9 s on 4 vCPUs (Intel Xeon 6975P-C).", "Our DFT code, HSE06 single point (24 atoms, 24 k-points): 26 s on 16 vCPUs (AMD EPYC).", "Our DFT code, r²SCAN single point with band energies (24 atoms, 90 k-points, bands at 4 k-points): 14 s on 4 vCPUs (Intel Xeon).", "Our DFT code, r²SCAN DFPT Γ-point phonons, permittivity and Born charges with their ground state (24 atoms, 36 k-points, further k-points of its own for the field's response): 46 s on 16 vCPUs (AMD EPYC).", "pydefect, finite-size charge corrections, 20 runs: 2 to 4 s each on 4 vCPUs, summing to 53 s.", "Our DFT code, r²SCAN single point, 6 runs (96 atoms, 1 k-point): from 46 s (spin-polarised, charged cell) to 82 s (charged cell) on 4 vCPUs (Intel Xeon), summing to 6.5 min.", "Its runs, timed or not, include those on the perfect crystal, and any on an element, but not those behind its hull of competing phases."]}}